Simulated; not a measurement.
{"formula": "Ni5PdSbTe2", "space_group": "I4mm", "property": "Bader charges", "method": {"name": "r²SCAN, with Bader's analysis of the density", "program": "our DFT code", "known_error": "In our tests on over 100 crystals, our DFT code's and VASP's mean charges of an element differed by 0.01 e in the median, and by about 0.3 e at most, in perchlorates, where our DFT code's match a calculation with all the electrons."}, "notes": ["Sites are numbered by element in the order of the structure's list, and are given only where an element's atoms differ by 0.05 e or more.", "A Bader charge is not an oxidation state: in a salt it's usually smaller, and in an alloy it also counts how the atoms share the space.", "Our own script averages the atoms' charges, and gives any maximum of the density on a bond between two like atoms of a non-metal or metalloid to those atoms.", "Electrons between the atoms, as in an electride, count as an atom's unless the density has a maximum there.", "The values leave out spin–orbit coupling."], "structure": {"cell": {"a": 3.887, "c": 19.266}, "sites": [["Ni", "2a", 0, 0, 0], ["Ni", "4b", 0, 0.5, 0.0871], ["Ni", "4b", 0, 0.5, 0.4117], ["Pd", "2a", 0, 0, 0.3064], ["Sb", "2a", 0, 0, 0.4992], ["Te", "2a", 0, 0, 0.1673], ["Te", "2a", 0, 0, 0.8249]], "relaxed_in": "r²SCAN", "starting_structure": "a calculated one, made by putting other elements into a structure from the Materials Project or the Crystallography Open Database and relaxing it with the learned potential PET-OMat"}, "values": {"mean_charges_e": {"Ni": -0.02, "Pd": -0.18, "Sb": 0.28, "Te": 0.0}, "charges_of_unlike_sites_e": {"Te1": -0.06, "Te2": 0.06}, "mean_basin_volumes_Å3": {"Ni": 11.8, "Pd": 17.9, "Sb": 16.9, "Te": 25.9}}, "ground_state": {"method": "r²SCAN", "program": "our DFT code", "energy_above_hull_meV_per_atom": 32, "magnetic_order": "none"}, "run_times": {"this_property": ["Our DFT code, r²SCAN single point with Bader charges (9 atoms, 675 k-points): 52 s on 4 vCPUs (AMD EPYC)."]}}